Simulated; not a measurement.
{"formula": "K4AuBr3", "space_group": "Cmmm", "property": "effective masses", "method": {"name": "r²SCAN+rVV10 without spin–orbit coupling or phonons, as the bare bands' conductivity masses, averaged over each edge's carriers at 300 K", "program": "The DFT code and BoltzTraP2 26.3.1", "known_error": "In our tests against HSE06 with spin–orbit coupling, r²SCAN's mean masses were 8% off for the electrons of 12 semiconductors and 13% off for the holes of nine, which were mostly too light."}, "notes": ["A carrier's mass is the harmonic mean over directions.", "The distance to the next band is the least at one k-point, among the states within 0.1 eV of the edge.", "Spin–orbit coupling on its heavy atoms can change the masses markedly.", "Coordinates of k are in the reciprocal axes of the conventional cell.", "The remaining notes are on the crystal's structure and ground state.", "In our tests on compounds of Rh, Ir, Pd, Pt or Au with oxygen or a halogen, the gap in r²SCAN+rVV10 was typically 30 to 50% narrower than HSE06's, which may itself be too wide.", "With spin–orbit coupling a gap in r²SCAN+rVV10 is usually too narrow, so it needn't be nearer the real one than the gap without."], "structure": {"cell": {"a": 9.296, "b": 13.107, "c": 4.617}, "sites": [["K", "4g", 0.2471, 0, 0], ["K", "4j", 0, 0.2488, 0.5], ["Au", "2c", 0.5, 0, 0.5], ["Br", "2d", 0, 0, 0.5], ["Br", "4e", 0.25, 0.25, 0]], "relaxed_in": "r²SCAN+rVV10", "starting_structure": "a calculated one from the Alexandria database"}, "values": {"electron_mass_mₑ": 0.66, "electron_masses_by_direction_mₑ": {"along c": 0.32, "along b": 1.0, "along a": 2.4}, "electron_density_of_states_mass_mₑ": 0.87, "effective_density_of_conduction_states_at_300_K_per_cm3": 2e+19, "conduction_bottom_at": "zone-boundary point k = (0, 0, 0.5)", "distance_to_the_next_conduction_band_eV": 1.03, "hole_mass_mₑ": 2.6, "hole_masses_by_direction_mₑ": {"along c": 0.97, "along b": 11, "along a": 22}, "hole_density_of_states_mass_mₑ": 4.1, "effective_density_of_valence_states_at_300_K_per_cm3": 2.1e+20, "valence_top_at": "zone-boundary point k = (0, 0, 0.5)", "distance_to_the_next_valence_band_eV": 0.89}, "ground_state": {"method": "r²SCAN+rVV10", "program": "dft", "energy_above_hull_meV_per_atom": 37, "magnetic_order": "none"}, "run_times": {"this_property": ["r²SCAN+rVV10 single point with band energies, 2 runs (8 atoms, 32 k-points): 15 s (bands at 26 k-points) and 20 s (bands at 45 k-points) on 4 vCPUs (Intel Xeon).", "r²SCAN+rVV10 single point with band energies, 4 runs (8 atoms, 32 k-points): from 6 s (bands at 246 k-points) to 17 s (bands at 320 k-points) on 16 vCPUs, summing to 44 s.", "BoltzTraP2, band interpolation and Boltzmann transport (8 atoms, 2 bands, 465 irreducible k-points): 16 s on 4 vCPUs (Intel Xeon).", "Together these used 15 vCPU-minutes."]}}